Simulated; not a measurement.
{"formula": "Pd5Ge", "space_group": "C2/m", "property": "surface energy and work function", "of": {"face": "(0 0 1)", "terminations": ["2 Pd, with Pd at 1.23 Å beneath it as cut", "Pd, with Ge at 0.50 Å beneath it as cut"]}, "method": {"name": "r²SCAN on a slab", "program": "dft", "known_error": "In our r²SCAN tests, work functions were 0.2 eV too low on average and up to 0.7 (37 faces of 16 crystals), and five elements' mean surface energies within 21% of measurement; compounds' are untested."}, "notes": ["The surface stress is rough: in our test on one face of a metal, it went from 0.8 to 1.9 N/m with the mesh and the thickness.", "The cut breaks 32.7 Pd–Pd (2.80 to 2.83 Å) and 9.3 Pd–Ge (2.48 Å) bonds per nm², for the two new faces together.", "The slab's two sides differ, so its energy and stress are their means, and any pair of numbers is in the order of the terminations.", "The slab is bare and stoichiometric. A learned potential (PET-OMat) chose its cut and starting positions, from which r²SCAN relaxed it, with its middle held. A reconstruction may have been missed, and no other thickness was tried."], "structure": {"cell": {"a": 5.536, "b": 7.731, "c": 8.464, "beta": 98.1}, "sites": [["Pd", "4g", 0, 0.1876, 0], ["Pd", "4i", 0.2553, 0, 0.506], ["Pd", "4i", 0.345, 0, 0.8528], ["Pd", "8j", 0.035, 0.2415, 0.6737], ["Ge", "4i", 0.2269, 0, 0.2073]], "relaxed_in": "r²SCAN", "starting_structure": "a calculated one from the Materials Project", "slab": {"atoms": 24, "thickness_A": 16.8, "surface_cell": {"a": 4.75, "b": 4.75, "gamma": 108.8}}}, "values": {"mean_surface_energy_J_per_m2": 1.51, "work_function_eV": [4.51, 4.66], "mean_tensile_surface_stress_averaged_over_directions_N_per_m": 1.1, "outer_atoms_move_out_from_slab_middle_A": [{"Pd": -0.12}, {"Pd": -0.13}]}, "ground_state": {"method": "r²SCAN", "program": "dft", "energy_above_hull_meV_per_atom": 0, "magnetic_order": "none"}, "notes_on_the_results": {"notes": ["Another cut of this face gives 1.57 J/m²."]}, "run_times": {"this_property": ["The learned potential PET-OMat, first guess at the structure, which DFT may not use (12 atoms): 15 s on 4 vCPUs (AMD EPYC).", "The learned potential PET-OMat, screening and relaxations of candidate slabs, 3 runs (at most 112 atoms): from 36 s (1 face) to 3.4 min (15 faces) on 16 vCPUs (AMD EPYC), summing to 5.2 min.", "r²SCAN relaxation in a fixed cell, 3 runs (cell with vacuum): from 51 s (36 atoms, 40 k-points, 4 steps) to 1.9 min (60 atoms, 21 k-points, 4 steps) on 16 vCPUs (Intel Xeon), summing to 4.1 min.", "r²SCAN relaxation in a fixed cell (24 atoms, 64 k-points, cell with vacuum, 4 steps): 2.7 min on 4 vCPUs (Intel Xeon 6975P-C).", "r²SCAN relaxation in a fixed cell (36 atoms, 40 k-points, cell with vacuum, 4 steps): 5 s on one H100 GPU.", "r²SCAN single point, 5 runs: from 40 s (12 atoms, 1,152 k-points) to 2.7 min (60 atoms, 40 k-points, cell with vacuum) on 16 vCPUs (Intel Xeon), summing to 7.9 min.", "r²SCAN single point, 3 runs: from 2.1 min (12 atoms, 1,260 k-points) to 4.5 min (24 atoms, 144 k-points, cell with vacuum) on 4 vCPUs, summing to 10 min.", "r²SCAN single point (36 atoms, 84 k-points, cell with vacuum): 5 s on one H100 GPU.", "Together these used 5.4 vCPU-hours and 11 s of an H100.", "These runs were for 5 cuts of its faces together."]}}